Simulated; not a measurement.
{"formula": "CrB2", "space_group": "P6_3/mmc", "property": "electric field gradients and quadrupole couplings", "method": {"name": "r²SCAN", "program": "dft", "known_error": "In our tests on 74 crystals, none a known magnet or with a U, 83 quadrupole couplings lay typically 10% from the measured ones, but small ones can be far off, and in four salts with nearly degenerate d orbitals Fe's Mössbauer splittings were mostly 1.6 to 3 times too large."}, "notes": ["The gradients are for atoms at rest. Vzz is the tensor's principal value of largest size. A coupling is the size of eQVzz/h, for the isotope's tabulated quadrupole moment Q (Stone, IAEA, INDC(NDS)-0833, 2021). A site's number counts its element's sites in the structure's order.", "The gradients are those of the magnetic state, whose order, uneven filling of the orbitals or slight distortion can give a site a gradient or an asymmetry that the structure's symmetry forbids. Where it makes a site's atoms differ, the largest is given. An NQR line leaves out the hyperfine field of that order, which would split it.", "The remaining notes are on the crystal's structure and ground state.", "r²SCAN puts the magnetic metals Cr, Fe and Co too low in energy beside many of their compounds, so one that has been made can seem unstable, most of all where that element is among its competing phases."], "caution": "Some of these results are doubtful; see the notes after them.", "structure": {"cell": {"a": 2.904, "c": 12.737}, "sites": [["Cr", "4f", "1/3", "2/3", 0.639], ["B", "2b", 0, 0, 0.25], ["B", "2c", "1/3", "2/3", 0.25], ["B", "4f", "1/3", "2/3", 0.025]], "relaxed_in": "r²SCAN", "starting_structure": "a guess, made by putting other elements into another crystal's structure, and relaxing or resizing it with learned potentials"}, "values": {"sites": {"Cr": {"Vzz_1e21_V_per_m2": -4.07, "asymmetry": 0.0, "isotope": "53Cr", "quadrupole_coupling_size_MHz": 14.8, "highest_NQR_line_MHz": 7.38}, "B1": {"Vzz_1e21_V_per_m2": 0.12, "asymmetry": 0.16, "Vzz_axis": "along c", "isotope": "11B", "quadrupole_coupling_size_MHz": 0.12, "highest_NQR_line_MHz": 0.06}, "B2": {"Vzz_1e21_V_per_m2": 0.45, "asymmetry": 0.02, "Vzz_axis": "along c", "isotope": "11B", "quadrupole_coupling_size_MHz": 0.444, "highest_NQR_line_MHz": 0.222}, "B3": {"Vzz_1e21_V_per_m2": -0.62, "asymmetry": 0.01, "Vzz_axis": "along c", "isotope": "11B", "quadrupole_coupling_size_MHz": 0.613, "highest_NQR_line_MHz": 0.306}}}, "ground_state": {"method": "r²SCAN", "program": "dft", "energy_above_hull_meV_per_atom": 11, "magnetic_order": "antiferromagnetic", "kind_of_order_is_decided_in_this_method": false}, "notes_on_the_results": {"notes": ["By Löwdin's projections, B1's p orbital along the axis of Vzz holds 0.92 electrons, and the two across it 0.85 each on average; B2's p orbital along the axis of Vzz holds 0.87 electrons, and the two across it 0.87 each on average; B3's p orbital along the axis of Vzz holds 0.93 electrons, and the two across it 0.76 each on average. These counts move charge from anions to cations, so they compare only between sites with like neighbours, and to about 0.03 electron. In our tests an imbalance of under 0.2 electron followed the gradient poorly.", "At Cr, a coarser mesh of k-points may change the gradient by up to a quarter, or by 0.04 × 10²¹ V/m² where it is small.", "The remaining notes are on the crystal's structure and ground state.", "The crystal lies 11 meV per atom above another structure of this formula, a measured one (COD 1510641) in space group P6/mmm.", "The magnetic order is undecided, since the lowest states are too close to rank with confidence. DFT often gives a metal weak moments that the real one lacks, so this one's may not be real."]}, "run_times": {"this_property": ["r²SCAN single point with electric field gradients, 2 runs (24 atoms, spin-polarised): 22 s (468 k-points) and 32 s (1,040 k-points) on 16 vCPUs (AMD EPYC).", "r²SCAN single point (24 atoms, 600 k-points, spin-polarised): 41 s on 16 vCPUs (AMD EPYC).", "Together these used 25 vCPU-minutes."]}}